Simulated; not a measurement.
{"step": "a step that breaks Si8–Cl256, Al182–O207 and O257–H259 and forms Si8–O257, Al182–Cl256 and O203–H259, which the search gave in place of Si–Cl + H₂O → Si–OH + HCl", "site": "a dangling bond on Si, backed by three Si", "place": "0.5 Å into the Si from interface 2, the lower (001) face of Si under Al₂O₃", "stack": "Al₂O₃ on Si(001)", "model": "The clean cell has 255 atoms and is 10.9 × 10.9 Å in the plane. It repeats 17 Å of Si and 15 Å of amorphous Al₂O₃, with no vacuum. The cell is a periodic stack of 17 Å of Si(001), at its own r²SCAN lattice in the plane, and 15 Å of amorphous Al₂O₃, of about 3.2 g/cm³. The channel's two faces have 24 Si–O and 4 Si–H bonds, and 2 Si–Si between their own atoms. The film has just enough oxygen to close every shell. The learned potentials NEP89 and PET-MAD melted the film and cooled it over about 110 ps, with restraints that kept the faces' chosen bonds, the layers and a small dipole, and kept it from crystallising. It was chosen from several such quenches for a clean gap and a weak field in the channel, in r²SCAN. r²SCAN made and undid 12 defects in it, to let it settle, and relaxed its atoms and its period. A real interface has many local structures, and this is only one model. The disorder of so small a cell leaves a built-in field of about 0.7 V/nm in the film, in HSE06, which shifts its levels with depth.", "method": "Plane-wave PAW DFT in our DFT code, with waves that fade out about a cutoff of 510 eV and end at 561, the one k-point (¼, ¼, ¼) and 0.01 eV of Gaussian smearing. A model of springs sketched routes for this step, with its possible partners and the sides from which they meet. PET-MAD and another learned potential followed those, and proposed 6 routes. The meta-GGA r²SCAN took a single point at each one's top, and relaxed the ends of each, with all atoms free in a fixed lattice. It ran a climbing-image nudged elastic band of five inner images on 3 of them, and the one with about the lowest top is given, with a preference for the named bonds and for low ends. The screened hybrid HSE06 then relaxed that route's ends and band again. The values in the double range-separated hybrid HISS are single points on HSE06's structures. The values in r²SCAN+rVV10 and the GGA RPBE are single points on r²SCAN's structures. The periodic images of each stage's fitted dipole are removed by this study's own model of layered dielectrics. Every functional's start, top and end were solved with a search for lower electronic states. This is one step at one site of one model, and another mechanism can be lower. The energies have no vibrations, tunnelling or temperature.", "known_errors": "Against 10 measured activation energies of H₂'s reaction with dangling bonds and of the H's loss, with zero-point terms, HSE06 was 0.35 eV off on average (16% of their size). That missed our marks, but beat predicting no change between like cases. The others' mean misses were: HISS 0.36 eV (17%), r²SCAN 0.39 eV (18%). At the Si and Ge of a channel, its barriers counted from H₂ in the gas were on average 0.33 eV too low (21%), and its energies to free an H atom 0.48 eV too high (18%). Some of the measured barriers count from H₂ dissolved in the oxide, which could move that first error by 0.1 eV (6%) either way. Those are all in Si, SiGe, SiC or SiO₂, and no other material's, passivant's or step's energy was checked. In 162 cases drawn at random, a wider search from another seed found a top over 0.1 eV lower in r²SCAN for 11, by up to 1.05 eV (65% of its barrier). In 124 cases, VASP's r²SCAN barrier on the same structures differed by 0.01 eV on average (0.9%). A site alone was relaxed once from the clean stack's structure, with no search for lower forms. ", "notes": ["The path was begun for the named step, so a more direct one between these ends can be much lower.", "In HSE06 and r²SCAN the step between the relaxed ends differs from its name, as O203–H259 also forms and Cl256–H259 is parted at both ends.", "In HSE06 the path passes a well of at least 0.29 eV, so it is more than one step, and only one of its tops was climbed.", "In r²SCAN another route's end, with the products placed otherwise, lies 0.14 eV under this one's, so the barrier from there is that much higher.", "The two paths differ in whether Al182–O207 changes, so some of the functionals' spread may come from that."], "conventions": "The reaction energy is the end's less the start's. Each is this route's own local minimum, with the reactants or the products side by side, and their lowest form can lie well under it. Atoms keep their numbers in the clean stack, but for added ones and the site's own H, which follow those, and z runs across the layers. Each near atom is given in one periodic image, so a bond may cross the cell's edge. An IAO charge is an atom's charge in our DFT code's intrinsic atomic orbitals.", "bonds_in_HSE06": {"broken": ["Si8–Cl256", "Al182–O207", "O257–H259"], "formed": ["Si8–O257", "Al182–Cl256", "O203–H259"]}, "barrier_eV": {"HSE06": 0.55, "HISS": 0.6, "r²SCAN": 0.49, "r²SCAN+rVV10": 0.46, "RPBE": 0.48}, "reverse_barrier_eV": {"HSE06": 1.04, "HISS": 1.15, "r²SCAN": 1.03, "r²SCAN+rVV10": 1.03, "RPBE": 0.89}, "reaction_energy_eV": {"HSE06": -0.48, "HISS": -0.54, "r²SCAN": -0.54, "r²SCAN+rVV10": -0.57, "RPBE": -0.41}, "eV over the neutral passivated site alone and H₂O in the gas": {"start": {"HSE06": 0.33, "HISS": 0.26, "r²SCAN": 0.14, "r²SCAN+rVV10": -0.09, "RPBE": 0.87}, "top": {"HSE06": 0.88, "HISS": 0.87, "r²SCAN": 0.62, "r²SCAN+rVV10": 0.37, "RPBE": 1.35}, "end": {"HSE06": -0.16, "HISS": -0.28, "r²SCAN": -0.4, "r²SCAN+rVV10": -0.65, "RPBE": 0.47}}, "agreement_of_the_functionals": {"spread_of_the_barrier": "0.14 eV, or 25% of HSE06's barrier", "all_give_the_reaction_energy_one_sign": true}, "paths": {"HSE06": {"distance_along_it_angstrom": [0.0, 1.55, 3.29, 4.81, 6.34, 8.1, 9.62], "uncorrected_energy_eV": [0.0, 0.3, 0.01, 0.44, 0.55, 0.16, -0.48], "lengths_angstrom": {"Si8–Cl256": [2.1, 2.11, 2.11, 2.17, 2.32, 2.85, 3.61], "Si8–O257": [3.25, 2.87, 3.25, 2.38, 1.93, 1.82, 1.7], "Al182–O207": [1.94, 1.93, 1.92, 1.94, 1.96, 1.97, 2.31], "Al182–Cl256": [4.98, 4.24, 4.07, 3.87, 3.56, 3.09, 2.28], "O203–H259": [4.07, 3.72, 3.62, 3.47, 2.58, 1.98, 1.0], "Cl256–H259": [2.86, 2.95, 2.54, 3.04, 2.78, 2.32, 2.94], "O257–H259": [0.98, 0.97, 0.97, 0.98, 0.98, 0.99, 1.71]}}, "r²SCAN": {"distance_along_it_angstrom": [0.0, 1.49, 2.91, 4.35, 5.69, 7.46, 8.86], "uncorrected_energy_eV": [0.0, 0.27, 0.09, 0.41, 0.49, 0.07, -0.54], "lengths_angstrom": {"Si8–Cl256": [2.11, 2.11, 2.12, 2.22, 2.35, 2.91, 3.54], "Si8–O257": [3.26, 2.9, 3.12, 2.19, 1.95, 1.82, 1.7], "Al182–Cl256": [4.99, 4.26, 4.05, 3.78, 3.53, 3.04, 2.31], "O203–H259": [4.02, 3.68, 3.57, 3.37, 2.56, 1.9, 1.0], "Cl256–H259": [2.84, 2.91, 2.64, 3.07, 2.8, 2.41, 2.95], "O257–H259": [0.98, 0.98, 0.98, 1.0, 0.99, 1.0, 1.7]}}}, "hydrogen's_vibrations_in_r²SCAN": {"moving_atoms_with_all_others_held": ["H259"], "harmonic_modes_per_cm": {"start": [648, 1303, 3279], "top": [747, 1103, 3297], "end": [762, 1212, 2949]}, "note": "The top's unstable mode needs atoms that are held here, so it isn't among these, and the top's zero-point term keeps a mode too many.", "zero_point_energy_to_add_eV": {"barrier": {"H": -0.005, "D": -0.004}, "reverse_barrier": {"H": 0.014, "D": 0.01}, "reaction_energy": {"H": -0.019, "D": -0.013}}}, "rates": {"about": "Estimates as (kT/h) exp(−barrier/kT), with any zero-point term above, and with no entropy or tunnelling. They are for atoms that already lie as at that end, so the supply of a reactant isn't in them. A barrier under 0.15 eV has none, nor has a path with no top between its ends, or an end that is held or that lies over a dip. The isotope ratio is from the harmonic partition functions of the modes above. An error of 0.1 eV is a factor of 18 at 125 °C, and of 6 at 400 °C.", "forward at 125 °C": {"log10_per_second": {"HSE06": 6.0, "HISS": 5.4, "r²SCAN": 6.8, "r²SCAN+rVV10": 7.2, "RPBE": 6.9}, "spread_in_decades": 1.8, "rate_over_that_with_D_for_every_moving_H": 1.0}, "forward at 400 °C": {"log10_per_second": {"HSE06": 9.1, "HISS": 8.7, "r²SCAN": 9.5, "r²SCAN+rVV10": 9.7, "RPBE": 9.6}, "spread_in_decades": 1.0, "rate_over_that_with_D_for_every_moving_H": 1.0}, "reverse at 125 °C": {"log10_per_second": {"HSE06": -0.4, "HISS": -1.8, "r²SCAN": -0.3, "r²SCAN+rVV10": -0.3, "RPBE": 1.5}, "spread_in_decades": 3.3, "rate_over_that_with_D_for_every_moving_H": 0.9}, "reverse at 400 °C": {"log10_per_second": {"HSE06": 5.3, "HISS": 4.4, "r²SCAN": 5.3, "r²SCAN+rVV10": 5.3, "RPBE": 6.4}, "spread_in_decades": 2.0, "rate_over_that_with_D_for_every_moving_H": 0.9}}, "electrons_in_HSE06": {"gap of Si, eV": 1.13, "start": {"iao_charges": {"Cl256": -0.24, "O257": -0.76, "H258": 0.39, "H259": 0.38, "Si8": 0.25}}, "top": {"iao_charges": {"Cl256": -0.39, "O257": -0.62, "H258": 0.42, "H259": 0.43, "Si8": 0.43}}, "end": {"iao_charges": {"Cl256": -0.37, "O257": -0.8, "H258": 0.39, "H259": 0.4, "Si8": 0.5}}}, "ends_in_HSE06": {"start": [{"atom": "Cl256", "bonds_angstrom": {"Si8": 2.102}}, {"atom": "O257", "bonds_angstrom": {"H258": 0.965, "H259": 0.977}, "bond_angles_degrees": [107.4]}, {"atom": "H258", "bonds_angstrom": {"O257": 0.965}}, {"atom": "H259", "bonds_angstrom": {"O257": 0.977}}, {"atom": "Si8", "bonds_angstrom": {"Cl256": 2.102, "Si15": 2.337, "Si16": 2.344, "Si5": 2.387}, "bond_angles_degrees": [101.8, 109.4, 109.7, 110.4, 112.0, 113.1]}], "end": [{"atom": "Cl256", "bonds_angstrom": {"Al182": 2.28}}, {"atom": "O257", "bonds_angstrom": {"H258": 0.973, "Si8": 1.695}, "bond_angles_degrees": [112.4]}, {"atom": "H258", "bonds_angstrom": {"O257": 0.973}}, {"atom": "H259", "bonds_angstrom": {"O203": 0.996}}, {"atom": "Si8", "bonds_angstrom": {"O257": 1.695, "Si16": 2.351, "Si15": 2.354, "Si5": 2.453}, "bond_angles_degrees": [103.4, 106.4, 108.1, 108.3, 111.2, 119.3]}]}, "near_atoms_in_HSE06_angstrom": {"start": {"H259": [-0.45, -1.48, 0.66], "O257": [-1.32, -1.7, 1.04], "H258": [-1.92, -1.89, 0.31], "O121": [1.11, -1.69, 0.09], "Si8": [-1.59, 1.48, 1.65], "O203": [2.26, 0.9, -1.22], "O184": [0.26, -0.85, -2.58], "Cl256": [-1.06, 1.13, -0.35], "Al255": [0.64, -2.3, -1.48], "Al150": [1.43, 0.44, -2.6], "Si3": [1.93, -2.1, 1.43], "O222": [-1.25, -2.45, -1.74], "Al136": [-1.59, -1.1, -2.89], "Si16": [0.25, 2.37, 2.8], "Si15": [-2.45, -0.41, 2.72], "Al163": [3.03, 2.27, -0.66], "O223": [0.73, 2.03, -3.12], "O246": [-1.96, 0.59, -3.41], "O125": [-3.78, -2.07, 0.01], "Si14": [0.32, -3.19, 2.78], "O119": [2.02, 3.65, -0.01], "O142": [0.68, -4.18, -1.39], "Si24": [-1.04, -1.76, 4.08], "Si7": [-4.2, -1.41, 1.44], "Si5": [-3.3, 3.13, 1.42], "Al133": [-1.91, -4.06, -1.54], "O124": [-1.7, -4.53, 0.09], "O215": [-2.17, 3.2, -2.82], "O123": [-3.59, 3.26, -0.16], "Al229": [-4.22, -2.28, -1.63], "Si6": [-0.85, -4.77, 1.42], "O117": [0.53, 5.21, 0.85], "Al182": [1.63, 5.28, -0.88], "O207": [1.4, 4.71, -2.72], "Si23": [-3.68, 0.93, 4.28], "O185": [-1.26, -5.04, -2.9]}, "top, those over 0.1 Å from the start": {"H259": [0.0, 0.0, 0.0], "O257": [-0.95, 0.07, 0.23], "H258": [-1.2, -0.81, 0.54], "Si8": [-1.45, 1.47, 1.47], "O203": [2.11, 0.95, -1.14], "Cl256": [-0.7, 2.66, -0.37], "O119": [2.14, 3.73, 0.04], "Si5": [-3.29, 3.05, 1.36], "O215": [-2.25, 3.21, -2.91], "O123": [-3.71, 3.23, -0.18]}, "end, those over 0.1 Å from the start": {"H259": [0.91, 1.06, -0.5], "O257": [-0.63, 0.7, 0.17], "H258": [-0.35, -0.22, 0.31], "O121": [0.98, -1.67, 0.14], "Si8": [-1.35, 1.37, 1.56], "O203": [1.75, 1.06, -1.03], "Cl256": [-0.27, 3.71, -0.97], "Al150": [1.29, 0.49, -2.68], "Al163": [2.93, 2.33, -0.6], "O223": [0.68, 2.03, -3.28], "O125": [-3.71, -2.14, 0.01], "O119": [2.28, 3.73, 0.25], "Si7": [-4.05, -1.48, 1.43], "Si5": [-3.14, 3.02, 1.3], "O124": [-1.62, -4.43, 0.15], "O215": [-2.36, 3.18, -2.97], "O123": [-3.55, 3.18, -0.25], "O117": [0.72, 5.38, 1.05], "Al182": [1.44, 5.2, -0.79], "O207": [1.54, 4.84, -3.07]}}, "other_routes_in_r²SCAN": ["It came to the given one's energies again.", "Its top lies 0.09 eV over the given one's, and in it O257–H259 doesn't change as named and Cl256–H259 doesn't change as named."], "run_times": ["r²SCAN relaxation in our DFT code (255 atoms): 63 s on 16 vCPUs (AMD EPYC).", "r²SCAN single point with a search for lower states in our DFT code, 2 runs (255 atoms): 107 to 123 s each on 16 vCPUs (AMD EPYC).", "sketches of the reaction's routes from a model of springs: 4 s on 2 vCPUs (AMD EPYC).", "searches for saddles and their ends with a learned potential, and not DFT (258 atoms): 80 s on one shared H100.", "r²SCAN single point in our DFT code, 6 runs (258 atoms): 39 to 77 s each on 16 vCPUs (Intel Xeon, Intel Xeon 6975P-C).", "r²SCAN relaxation of a reaction's end in our DFT code, 5 runs (255 to 258 atoms): 58 to 375 s each on 16 vCPUs (AMD EPYC, Intel Xeon, Intel Xeon 6975P-C).", "search of the reaction's routes with the learned potential PET-MAD (258 atoms): 1,427 s on 16 vCPUs (AMD EPYC).", "r²SCAN relaxation of a reaction's end in our DFT code, 8 runs (258 atoms): 11 to 16 s each on one H100.", "r²SCAN elastic band in our DFT code, 3 runs (258 atoms): 43 to 71 s each on one H100.", "r²SCAN single point with a search for lower states in our DFT code, 3 runs (258 atoms): 11 to 12 s each on one H100.", "HSE06 relaxation in our DFT code (255 atoms): 289 s on 16 vCPUs (AMD EPYC).", "HSE06 single point with a search for lower states in our DFT code (255 atoms): 433 s on 32 vCPUs (AMD EPYC).", "HSE06 relaxation of a reaction's end in our DFT code, 3 runs (255 to 258 atoms): 15 to 16 s each on one H100.", "HSE06 elastic band in our DFT code (258 atoms): 96 s on one H100.", "HSE06 single point with a search for lower states in our DFT code, 4 runs (255 to 258 atoms): 32 to 33 s each on one H100.", "HISS single point with a search for lower states in our DFT code, 4 runs (255 to 258 atoms): 48 to 50 s each on one H100.", "HISS single point with a search for lower states in our DFT code (255 atoms): 512 s on 32 vCPUs (AMD EPYC).", "RPBE single point with a search for lower states in our DFT code, 3 runs (258 atoms): 10 s each on one H100.", "RPBE single point with a search for lower states in our DFT code, 2 runs (255 atoms): 90 to 220 s each on 16 vCPUs (AMD EPYC, Intel Xeon).", "r²SCAN+rVV10 single point with a search for lower states in our DFT code, 3 runs (258 atoms): 11 s each on one H100.", "r²SCAN+rVV10 single point with a search for lower states in our DFT code, 2 runs (255 atoms): 107 to 202 s each on 16 vCPUs (AMD EPYC, Intel Xeon).", "r²SCAN displacements of hydrogen in our DFT code, 3 runs (258 atoms): 216 to 266 s each on 16 vCPUs (AMD EPYC 9755, Intel Xeon 6975P-C)."]}